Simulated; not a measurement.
{"formula": "BaAl2O(BO3)2", "space_group": "R32", "property": "point defect", "of": {"defect": "Ni on Al's site"}, "method": {"name": "HSE06 supercell at one k-point, with the atoms held where r²SCAN left them after a search in PBEsol, and corrected for its size", "program": "VASP 6.6.1, with our DFT code for the band gap and the permittivities, and pydefect 0.10.1 for the correction", "known_error": "Twelve levels of V to Ni in five semiconductors, none an oxide or halide, lay 0.2 eV too near the valence band on average and up to 0.75."}, "notes": ["Charges from +1 to −3 were calculated, in a supercell of 48 atoms whose images lie 10.0 Å apart. There, at one mean-value k-point, away from Γ, VASP relaxed 28 defect structures with PBEsol, and then, with r²SCAN, the best at each charge that the defect held. A relaxation stops, often at its first step in the second functional, once it is predicted to gain under 4 meV more in the first or 8 meV in the second, and that gain is counted. One that runs out of steps may have up to 50 meV left. The size correction (after Kumagai and Oba) uses a static permittivity of 4.9 to 6.2 by axis.", "VASP then ran HSE06 on four of the defect's structures and on the perfect cell, with the atoms held. Those are the states that were stable in r²SCAN or might become so, with any other spin that lay lowest in PBEsol but that neither of the two could hold, and the hybrid hasn't tested any other charge. The valence-band top is the perfect cell's highest level, moved by r²SCAN's step from its k-point to the true top, and the gap of 6.4 eV is HSE06's by our DFT code.", "Where Ni has a partly filled d or f shell, its levels are less sure, since its structures and spins come from semilocal functionals, and a hybrid too can misplace such a shell.", "Only the nearest neighbours are listed, so longer bonds may be left out.", "The remaining notes are on the crystal's structure and ground state.", "The gap in r²SCAN is typically 20 to 30% too narrow, by our tests."], "caution": "Some of these results are doubtful; see the notes after them.", "values": {"host_band_gap_eV": 6.39, "stable_charges": [1, 0, -1], "transition_levels": [{"charges": "+1/0", "above_valence_band_eV": 0.13, "below_conduction_band_eV": 6.25}, {"charges": "0/-1", "above_valence_band_eV": 2.64, "below_conduction_band_eV": 3.74}]}, "structure": {"cell": {"a": 5.022, "c": 24.519}, "sites": [["Ba", "3a", 0, 0, 0], ["Al", "6c", 0, 0, 0.4315], ["B", "6c", 0, 0, 0.2632], ["O", "3b", 0, 0, 0.5], ["O", "18f", 0.0269, 0.5748, 0.9328]], "relaxed_in": "r²SCAN", "starting_structure": "a calculated one from the Materials Project"}, "ground_state": {"method": "r²SCAN", "program": "our DFT code", "energy_above_hull_meV_per_atom": 18, "magnetic_order": "none"}, "notes_on_the_results": {"notes": ["As the Fermi level rises through the gap, the defect's charge goes from +1 to 0, then −1. (+1/0) lies 0.13 eV above the valence-band top and 6.25 eV below the conduction-band bottom. (0/−1) lies 2.64 eV above the valence-band top and 3.74 eV below the conduction-band bottom.", "Counting from the valence-band top, the study from r²SCAN's energies, in the same gap, has (+1/0) at 0.79 eV; (0/−1) at 3.03 eV; (−1/−2) at 6.30 eV.", "At a charge of −1, with two unpaired electrons and 89% of the atoms' spin on one Ni, it has 4 O at 1.78 to 1.98 Å, where Al had 4 O at 1.68 to 1.77 Å. At a charge of 0, with three unpaired electrons and 73% of the atoms' spin on one Ni, it has 4 O at 1.74 to 1.87 Å, where Al had 4 O at 1.68 to 1.77 Å. At a charge of +1, with four unpaired electrons and 56% of the atoms' spin on one Ni, it has 4 O at 1.72 to 1.84 Å, where Al had 4 O at 1.68 to 1.77 Å.", "At a charge of +1, HSE06 leaves a force of 1.0 eV/Å, net of any in the perfect cell, on an atom, so that state might gain up to some tenths of an eV by relaxing.", "In the study in r²SCAN, the last hole at a charge of +1 is bound hardly more deeply, if at all, than one that traps itself in the perfect crystal, which gains 1.17 eV with its self-interaction avoided. So it may belong or pass to the host, and that charge may not be stable. HSE06 often makes so wide a gap too narrow, by a few tenths of an eV or, in the widest, by over 2 eV, so levels may lie further from one edge or both than is given, and one just inside the true gap may be missed."]}, "run_times": {"this_property": ["Our DFT code, r²SCAN single point (12 atoms, 64 k-points): 7 s on 4 vCPUs (AMD EPYC).", "Our DFT code, HSE06 single point with band energies (12 atoms, 32 k-points, bands at 1 k-point): 22 s on 16 vCPUs (AMD EPYC).", "Our DFT code, r²SCAN single point with band energies (12 atoms, 108 k-points, bands at 4 k-points): 10 s on 4 vCPUs (AMD EPYC).", "Our DFT code, r²SCAN DFPT Γ-point phonons, permittivity and Born charges with their ground state (12 atoms, 64 k-points, further k-points of its own for the field's response): 19 s on 16 vCPUs (AMD EPYC).", "pydefect, finite-size charge corrections, 29 runs: 1 to 4 s each on 4 vCPUs, summing to 75 s.", "Its runs, timed or not, include those on the perfect crystal, and the semilocal search for the defect's structures."]}}